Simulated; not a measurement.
{"formula": "BaCdOTe", "space_group": "P6_3mc", "property": "orbital make-up of the electronic states", "method": {"name": "r²SCAN+rVV10, with Löwdin's projections of the states", "program": "our DFT code", "known_error": "In our tests on 61 crystals, our DFT code and VASP agreed within 0.05 eV on a centre and 1 point on a share nine times in ten, but another choice of orbitals often changes a share by 10 to 60% of itself, and typically moves a centre by 0.1 eV, or by 0.3 for an early metal's d and 0.7 for a metal's p."}, "notes": ["Our DFT code projects the states on free atoms' orbitals, made orthogonal by Löwdin's method, and our own script averages over energy, so counts and shares are approximate.", "A shell's centre is the mean energy of the middle 80% of its filled states, over all its element's atoms, and its marks are the means around their 10% and 90% points. Its count includes its share of the bonds, so a formally empty shell has one too.", "What a shell has below the lowest energy that is counted, as in the 2s bands of N, O and F, is left out, so its count can be short.", "In our tests against measurement (in arXiv:1505.05245 and arXiv:2007.11150), r²SCAN put the d states of Zn and Cd 1.6 to 3.2 eV too high.", "Energies are from the valence-band top, and states are counted down to −12 eV, or −17 for Ba 5p, Cd 4d and Te 5s. A shell may have gaps between its marks, so its centre is a mean and needn't be a level. Weight in a distant band can pull a mark far out, and the centre too.", "The shares of the highest filled and the lowest empty state are means over any states that are degenerate with them. Those within 0.3 eV can differ, since a flatter band nearby can outweigh that state.", "The empty d shell of Ba is projected on for the shares, and not for the counts.", "The d shell of Ba is wide enough to take in part of the neighbours' states, so its weight in the filled states can be too high.", "These states are calculated without spin–orbit coupling, which would split Ba 5p and Te 5p.", "The remaining notes are on the crystal's structure and ground state.", "The gap of an oxide of Zn, Cd, In or tetravalent Sn in r²SCAN+rVV10 is often half the real one.", "With spin–orbit coupling a gap in r²SCAN+rVV10 is usually too narrow, so it needn't be nearer the real one than the gap without."], "caution": "Some of these results are doubtful; see the notes after them.", "values": {"filled_shells": {"Ba 5p": {"electrons_per_atom": 5.9, "centre_eV": -11.73, "lower_mark_eV": -12.1, "upper_mark_eV": -11.0}, "Cd 4d": {"electrons_per_atom": 9.9, "centre_eV": -7.95, "lower_mark_eV": -8.1, "upper_mark_eV": -7.7}, "O 2p": {"electrons_per_atom": 5.4, "centre_eV": -1.61, "lower_mark_eV": -3.4, "upper_mark_eV": -0.8}, "Te 5s": {"electrons_per_atom": 1.9, "centre_eV": -10.52, "lower_mark_eV": -11.4, "upper_mark_eV": -7.6}, "Te 5p": {"electrons_per_atom": 5.2, "centre_eV": -1.82, "lower_mark_eV": -4.1, "upper_mark_eV": -0.6}}, "shares_within_0.3_eV_of_the_valence_band_top_percent": {"Te 5p": 86, "O 2p": 6, "Cd 4d": 4, "Ba 5d": 2, "the rest": 3}, "shares_within_0.3_eV_of_the_conduction_band_bottom_percent": {"Te 5s": 18, "Te 5p": 10, "O 2p": 4, "Ba 5d": 1, "the rest": 67}, "shares_of_the_highest_filled_state_percent": {"Te 5p": 86, "O 2p": 7, "Cd 4d": 4, "Ba 5d": 2, "the rest": 2}, "shares_of_the_lowest_empty_state_percent": {"Te 5s": 20, "Te 5p": 6, "O 2p": 3, "the rest": 70}}, "structure": {"cell": {"a": 4.436, "c": 13.067}, "sites": [["Ba", "2b", "1/3", "2/3", 0], ["Cd", "2a", 0, 0, 0.2062], ["O", "2a", 0, 0, 0.0438], ["Te", "2b", "1/3", "2/3", 0.2957]], "relaxed_in": "r²SCAN+rVV10", "starting_structure": "a calculated one from the Alexandria database"}, "ground_state": {"method": "r²SCAN+rVV10", "program": "our DFT code", "energy_above_hull_meV_per_atom": 0, "magnetic_order": "none"}, "notes_on_the_results": {"notes": ["The highest energy at which Ba 5p holds most of the states is −11.22 eV, and the next band begins 0.15 eV above that.", "The rest of the states lies in shells that aren't named, such as most elements' outer s, or in no orbital, as between the atoms. At the conduction-band bottom it is so large that the named shells are a poor description. Most metals' empty p shells aren't projected on, so their neighbours' counts and shares take in part of that weight."]}, "run_times": {"this_property": ["Our DFT code, r²SCAN+rVV10 single point with density of states, 2 runs (8 atoms, 147 k-points, 1,125-point k-mesh for the density of states): 22 to 26 s each on 16 vCPUs (Intel Xeon).", "Of these, the runs added for the analysis of the shells (methods run: r²SCAN+rVV10) used 5.9 vCPU-minutes.", "Of these, the runs added for the analysis of the band edges (methods run: r²SCAN+rVV10) used 6.9 vCPU-minutes.", "A calculation may also rest on runs that weren't added for it."]}}